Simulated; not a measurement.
{"formula": "Y3Sc4Pd4", "space_group": "Immm", "property": "electric field gradients and quadrupole couplings", "method": {"name": "r²SCAN", "program": "our DFT code", "known_error": "In our tests on 74 crystals, 83 quadrupole couplings of various elements lay typically 10% from the measured ones, and within 25% four times in five, though small ones can be far off."}, "notes": ["The gradients are for atoms at rest. Vzz is the tensor's principal value of largest size. A coupling is the size of eQVzz/h, for the isotope's tabulated quadrupole moment Q (Stone, IAEA, INDC(NDS)-0833, 2021). A site's number counts its element's sites in the structure's order."], "caution": "Some of these results are doubtful; see the notes after them.", "values": {"sites": {"Y1": {"Vzz_1e21_V_per_m2": 2.75, "asymmetry": 0.32}, "Y2": {"Vzz_1e21_V_per_m2": -2.67, "asymmetry": 0.63}, "Sc": {"Vzz_1e21_V_per_m2": 0.59, "asymmetry": 0.2, "Vzz_axis": "at 63° to its shortest bond (to Pd)", "isotope": "45Sc", "quadrupole_coupling_size_MHz": 3.15, "highest_NQR_line_MHz": 0.673}, "Pd1": {"Vzz_1e21_V_per_m2": 13.4, "asymmetry": 0.53, "isotope": "105Pd", "quadrupole_coupling_size_MHz": 214, "highest_NQR_line_MHz": 61.1}, "Pd2": {"Vzz_1e21_V_per_m2": 2.71, "asymmetry": 0.57, "isotope": "105Pd", "quadrupole_coupling_size_MHz": 43.2, "highest_NQR_line_MHz": 12.3}}}, "structure": {"cell": {"a": 4.428, "b": 7.577, "c": 14.637}, "sites": [["Y", "2a", 0, 0, 0], ["Y", "4j", 0.5, 0, 0.3902], ["Sc", "8l", 0, 0.2973, 0.3261], ["Pd", "4h", 0, 0.186, 0.5], ["Pd", "4i", 0, 0, 0.2143]], "relaxed_in": "r²SCAN", "starting_structure": "a calculated one from the Alexandria database"}, "ground_state": {"method": "r²SCAN", "program": "our DFT code", "energy_above_hull_meV_per_atom": 79, "magnetic_order": "none"}, "notes_on_the_results": {"notes": ["The gradient at Pd1 and Pd2 is what is left of large parts that cancel. In our repeats of gradients over 0.3 × 10²¹ V/m² that passed our other checks, our DFT code's and VASP's sizes differed by over a quarter at 3 of 36 sites of Pd and 12 of 55 of Pt.", "At Y1, Y2, Pd1 and Pd2, a coarser mesh of k-points may change the gradient by up to a quarter, or by 0.04 × 10²¹ V/m² where it is small."]}, "run_times": {"this_property": ["Our DFT code, r²SCAN single point with electric field gradients, 2 runs (11 atoms): 9 s (432 k-points) and 13 s (960 k-points) on 16 vCPUs (AMD EPYC)."]}}